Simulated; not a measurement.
{"formula": "Na2NiCoF8", "space_group": "Cmmm", "property": "band gap", "method": {"name": "HSE06, without phonons or spin–orbit coupling", "program": "dft", "known_error": "In our tests on 44 magnetic insulators of 3d metals, HSE06 missed the measured gap, mostly an edge of absorption, by 0.7 eV on average, and was usually too wide."}, "notes": ["Whether the gap is direct is judged in the zone of the magnetic cell, which is twice as large as the crystal's primitive cell and folds its bands.", "Excitations within a partly filled d shell can absorb light far below this gap.", "The remaining notes are on the crystal's structure and ground state.", "r²SCAN+U can choose the wrong magnetic order, or give one to a crystal that really has none."], "caution": "The crystal's structure or ground state is in some doubt; see the notes after the results.", "structure": {"cell": {"a": 6.783, "b": 7.053, "c": 6.151}, "sites": [["Na", "4k", 0, 0, 0.247], ["Ni", "2b", 0.5, 0, 0], ["Co", "2c", 0.5, 0, 0.5], ["F", "4g", 0.2393, 0, 0], ["F", "4h", 0.2325, 0, 0.5], ["F", "8n", 0, 0.3241, 0.2454]], "relaxed_in": "r²SCAN+U (U = 2.4 eV on Ni and 2.3 eV on Co)", "starting_structure": "a calculated one from the Alexandria database"}, "values": {"band_gap_eV": 3.56, "gap_type": "direct", "least_direct_gap_eV": 3.56, "sizes_of_the_largest_moments_within_atomic_spheres_μB": {"Co": 3.15, "Ni": 0.88, "F": 0.16}}, "ground_state": {"method": "r²SCAN+U", "program": "dft", "energy_above_hull_meV_per_atom": 27, "band_gap_eV": 1.77, "magnetic_order": "antiferromagnetic", "kind_of_order_is_decided_in_this_method": false}, "notes_on_the_results": {"notes": ["The remaining notes are on the crystal's structure and ground state.", "The magnetic order is undecided, since the lowest states are too close to rank with confidence.", "The gap depends on the order: in r²SCAN+U and on the same k-points, another state, with a net moment of 3.0 μB per formula unit, has a gap that is 0.13 eV narrower."]}, "run_times": {"this_property": ["HSE06 single point with band energies (24 atoms, 30 k-points, bands at 6 k-points, spin-polarised): 49 s on 16 vCPUs (AMD EPYC)."]}}